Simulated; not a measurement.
{"property": "core-level binding energies and their shifts (XPS)", "surface": "β-Si₃N₄(0001) with 6.0 NH₂ and 6.0 NH per nm²", "species": "What this step leaves on the surface.", "step": "Co-reactant's ligand exchange, on β-Si₃N₄(0001) with 6.0 NH₂ and 6.0 NH per nm²: first SiH(NMe₂)₃ binds at N–H and loses NMe₂ as HNMe₂; and in this step NH₃ replaces the grafted group's NMe₂ with NH₂, releasing HNMe₂", "equation": "N–SiH(NMe₂)₂* + NH₃ → N–SiH(NH₂)(NMe₂)* + HNMe₂", "notation": "A star marks what is bound to the surface. The atoms before a grafted atom count the surface's hydrogens that its ligands have taken, and it may be bonded to more. NMe₂ is dimethylamido.", "molecules": ["SiH(NMe₂)₃, tris(dimethylamino)silane (3DMAS)", "NH₃, ammonia", "HNMe₂, dimethylamine"], "structure_from": "r²SCAN+rVV10 in our DFT code relaxed it, after a search with a learned potential. In that functional the step's energy is +0.12 eV, where a negative one is downhill. That doesn't show that the step occurs, and the product may have lower forms.", "series": ["Core levels after a step on several surfaces: first SiH(NMe₂)₃ binds at X–H and loses NMe₂ as HNMe₂; and in this step NH₃ replaces the grafted group's NMe₂ with NH₂, releasing HNMe₂, changing the surface", "Core levels after a step on β-Si₃N₄(0001) with 6.0 NH₂ and 6.0 NH per nm²: first SiHL₃ binds at N–H and loses L as HL; and in this step NH₃ replaces the grafted group's L with NH₂, releasing HL, changing the ligand L", "Core levels after a step on β-Si₃N₄(0001) with 6.0 NH₂ and 6.0 NH per nm²: first a precursor of Si binds at N–H and loses NMe₂ as HNMe₂; and in this step NH₃ replaces the grafted group's NMe₂ with NH₂, releasing HNMe₂, changing the rest of the precursor", "Core levels after a step on β-Si₃N₄(0001) with 6.0 NH₂ and 6.0 NH per nm²: first SiH(NMe₂)₃ binds at N–H and loses NMe₂ as HNMe₂; and in this step HY replaces the grafted group's NMe₂ with Y, releasing HNMe₂, changing the molecule HY", "Core levels after a step on β-Si₃N₄(0001) with 6.0 NH₂ and 6.0 NH per nm²: NH₃ replaces one NMe₂ of grafted SiH(NMe₂)₃ after another, changing the number of ligands already replaced"], "slab": "The slab was cut from the bulk crystal, with five atomic planes. Its lowest layers are held at the bulk's places, and their cut bonds are capped with H. Its top was annealed with the learned potential PET-MAD-S 1.6, and r²SCAN+rVV10 then chose among several forms. Here its cell has 46 Si, 71 N, 53 H and 2 C in all, on 1.50 nm², which makes 0.67 of the added species per nm². The crystal's own narrow channels run straight through the slab, to its held back.", "definition": "A binding energy is the energy that takes one electron out of that atom's core shell, with the other electrons relaxed and the nuclei held, as in the main line of an X-ray photoelectron spectrum (XPS). It counts from the clean face's vacuum level, with the substrate's own lines held where they are on the clean face, as spectra are aligned in practice. A measured spectrum counts from the sample's Fermi level, and so lies several eV lower, so it's the distances between the lines here, the substrate's included, that compare with one. A shift is this line less the other, so that a positive one is a higher binding energy. Its initial-state part is the change in the depth of the shell's Kohn–Sham level without a hole, and its final-state part is the rest, which is negative where the hole is better screened. Satellites, multiplets and vibrations are left out.", "method": "Plane-wave PAW DFT in VASP 6.6.1, in r²SCAN, HSE06 and PBEsol, all on that one structure, with a cutoff of 450 eV, real-space projectors, Gaussian smearing of 0.05 eV, the Γ point, and the Coulomb kernel cut off across the vacuum. The PAW files are Si_GW, N_GW, H and C. Each energy is the difference of two self-consistent total energies, with and without the hole (ΔSCF). The hole is spherical and has no spin, and the rest of the core is frozen. The runs have no spin. The electron leaves the slab. Our own classical correction turns the thin slab, with a hole in every cell, into a thick solid with one hole. It treats the hole as a charge in a layered dielectric (after Komsa and Pasquarello, Phys. Rev. Lett. 110, 095505, 2013), whose permittivity is the slab's own answer to a field in r²SCAN. With a hole the bands' fillings are held, with few or no empty bands, so VASP's warnings of too few bands and of their order are expected. The energy is minimised until a step gains under 3 meV, or for at most 16 steps (twice, if those still gain over 30), in PBEsol from the ground state's orbitals, and then in each other functional from the last one's. That aims at the state which grows out of the ground state, though where the hole pulls an empty level down, electrons can drift into it. Charges are Bader's, from critic2, and count the hole's own. They're only a rough guide to a shift, since a hole makes its atom's basin swell, and the border between two atoms of one element moves easily. So a species' gain of Bader electrons overstates what the hole draws from the slab, most of all where its atom is bonded to the surface. A bond here is a distance within about 0.4 Å of the sum of two covalent radii. For H that is 0.3 Å, so a line's fragment may be named without an H that bridges to the surface.", "scale": "The calculation gives only differences, so each functional is made to match one measured line of each element, which no shift depends on: Si 2p3/2 at 107.1 eV in SiH4 gas (our estimate from the 107.3 eV that Ozaki et al., 2016 give for Si 2p, which we take for the doublet's centre); N 1s at 405.52 eV in NH3 gas (as given by Jana and Herbert, 2023); C 1s at 290.84 eV in CH4 gas (as given by Wang and Chong, 2025).", "known_errors": "Our lab check was on OH, water and small molecules on oxides, half of them on TiO₂. r²SCAN missed 14 measured shifts between two lines of one element in one sample by 0.30 eV on average, or 11% of their mean size (HSE06 by 0.31 eV and PBEsol by 0.29 eV), and by 1.1 at most, and had the right sign in 14 of the 14 of 0.2 eV or more. It missed 4 distances between lines of unlike elements by 0.34 eV on average, or 0.16% (HSE06 by 0.26 eV and PBEsol by 0.53 eV), and by 0.5 at most. That met our own marks. It had no case like this one, with such a species on this sort of substrate, so these values' errors may be larger. On the molecules by which we chose the PAW files, r²SCAN's shifts differed on average from those of all-electron PySCF, whose whole core relaxes, by 0.18 eV for Si (7%; 6 molecules; 0.11 eV in the final-state part alone), 0.04 eV for N (1%; 8 molecules; 0.02 eV in the final-state part alone) and 0.05 eV for C (1%; 10 molecules; 0.03 eV in the final-state part alone). In tests on a few insulators and semiconductors, a line moved by 0.03 eV on average and 0.16 at most with the holes twice as far apart, at the same coverage (21 holes, in PBEsol); by 0.03 eV on average and 0.10 at most with a thicker slab (9 holes, in PBEsol); by 0.01 eV on average and 0.08 at most with a finer k-mesh (15 holes, in PBEsol); by 0.03 eV on average and 0.13 at most with a cutoff of 600 eV and exact projectors (9 holes, in r²SCAN). Between our thin slabs of one compound, the distance of the substrate's own lines from each other varies by up to about 0.4 eV (0.7 in SrTiO₃). No shift of a surface species from a free molecule was checked against measurements, and such a one also has the error of the face's vacuum level. The lines are for this coverage, and include the field of the species in the other cells. In three PBEsol tests outside metals, a quarter of the coverage moved a line by 0.14 to 0.37 eV, or 14 to 27% of the species' change to the vacuum level. A line also depends on its structure: bonds 0.02 Å shorter moved one molecule's Hf 4f by 0.22 eV.", "substrate": {"about": "Its own lines are of a hole on one atom near the clean slab's middle, which is only 4 Å under its outermost atoms, moved by their initial-state shifts to the mean of that element's atoms there.", "binding_energy_eV": {"Si 2p3/2": {"r²SCAN": 104.67, "HSE06": 104.68, "PBEsol": 104.55}, "N 1s": {"r²SCAN": 400.42, "HSE06": 400.44, "PBEsol": 400.55}}, "standard_deviation_of_those_atoms'_levels_in_r²SCAN_eV": {"Si": 0.05, "N": 0.1}, "electronic_permittivity_in_the_slab's_middle_in_r²SCAN": 4.1, "change_of_the_vacuum_level_from_the_clean_face's_in_r²SCAN_eV": 0.16}, "lines": [{"line": "Si 2p3/2", "atom": "Si1", "which_is": "Si in C2H9N2Si, bonded to H and 2 N, and to N of the surface", "atoms_like_it_with_itself": 1, "bond_lengths_ang": {"H": [1.49], "N": [1.72, 1.72], "surface N": [1.71]}, "height_over_the_clean_face's_outermost_heavy_atom_ang": 1.7, "binding_energy_eV": {"r²SCAN": 105.12, "HSE06": 105.14, "PBEsol": 105.01}, "shifts": [{"from": "the substrate's own line", "eV": {"r²SCAN": 0.45, "HSE06": 0.46, "PBEsol": 0.46}, "initial-state_part_in_r²SCAN_eV": -0.1, "final-state_part_in_r²SCAN_eV": 0.55}, {"from": "free SiH(NMe2)3's Si bonded to H and 3 N", "eV": {"r²SCAN": -1.04, "HSE06": -1.06, "PBEsol": -1.08}, "initial-state_part_in_r²SCAN_eV": -0.24, "final-state_part_in_r²SCAN_eV": -0.8}], "in_r²SCAN": {"bader_charge_without_and_with_the_hole_e": [2.99, 2.8], "species'_gain_of_bader_electrons_with_the_hole": 0.31, "correction_for_the_hole's_images_already_included_eV": 2.35}}, {"line": "N 1s", "atom": "N2", "which_is": "N in C2H9N2Si, bonded to 2 H and Si", "atoms_like_it_with_itself": 1, "bond_lengths_ang": {"H": [1.01, 1.01], "Si": [1.72]}, "height_over_the_clean_face's_outermost_heavy_atom_ang": 2.4, "binding_energy_eV": {"r²SCAN": 402.78, "HSE06": 402.78, "PBEsol": 402.78}, "shifts": [{"from": "the substrate's own line", "eV": {"r²SCAN": 2.36, "HSE06": 2.34, "PBEsol": 2.22}, "initial-state_part_in_r²SCAN_eV": 1.04, "final-state_part_in_r²SCAN_eV": 1.32}, {"from": "free NH3's N bonded to 3 H", "eV": {"r²SCAN": -2.74, "HSE06": -2.74, "PBEsol": -2.74}, "initial-state_part_in_r²SCAN_eV": -0.67, "final-state_part_in_r²SCAN_eV": -2.07}], "in_r²SCAN": {"bader_charge_without_and_with_the_hole_e": [-1.65, -1.41], "species'_gain_of_bader_electrons_with_the_hole": 0.11, "correction_for_the_hole's_images_already_included_eV": 2.44}}, {"line": "C 1s", "atom": "C3", "which_is": "C in C2H9N2Si, bonded to 3 H and N", "atoms_like_it_with_itself": 2, "bond_lengths_ang": {"H": [1.09, 1.1, 1.1], "N": [1.45]}, "height_over_the_clean_face's_outermost_heavy_atom_ang": 2.5, "binding_energy_eV": {"r²SCAN": 289.77, "HSE06": 289.78, "PBEsol": 289.71}, "shifts": [{"from": "free SiH(NMe2)3's C bonded to 3 H and N", "eV": {"r²SCAN": -1.36, "HSE06": -1.36, "PBEsol": -1.4}, "initial-state_part_in_r²SCAN_eV": -0.47, "final-state_part_in_r²SCAN_eV": -0.89}], "in_r²SCAN": {"bader_charge_without_and_with_the_hole_e": [0.4, -0.76], "species'_gain_of_bader_electrons_with_the_hole": 0.09, "range_of_the_like_atoms'_initial-state_shifts_from_this_one_eV": [0.0, 0.22], "correction_for_the_hole's_images_already_included_eV": 2.46}}, {"line": "N 1s", "atom": "N4", "which_is": "N in C2H9N2Si, bonded to 2 C and Si", "atoms_like_it_with_itself": 1, "bond_lengths_ang": {"C": [1.44, 1.45], "Si": [1.72]}, "height_over_the_clean_face's_outermost_heavy_atom_ang": 2.5, "binding_energy_eV": {"r²SCAN": 402.58, "HSE06": 402.61, "PBEsol": 402.71}, "shifts": [{"from": "the substrate's own line", "eV": {"r²SCAN": 2.16, "HSE06": 2.17, "PBEsol": 2.15}, "initial-state_part_in_r²SCAN_eV": 1.27, "final-state_part_in_r²SCAN_eV": 0.89}, {"from": "free SiH(NMe2)3's N bonded to 2 C and Si", "eV": {"r²SCAN": -1.16, "HSE06": -1.18, "PBEsol": -1.21}, "initial-state_part_in_r²SCAN_eV": -0.37, "final-state_part_in_r²SCAN_eV": -0.79}], "in_r²SCAN": {"bader_charge_without_and_with_the_hole_e": [-1.56, -1.33], "species'_gain_of_bader_electrons_with_the_hole": 0.11, "correction_for_the_hole's_images_already_included_eV": 2.46}}, {"line": "N 1s", "atom": "N5", "which_is": "surface N bonded to H and Si, and to Si of the species", "atoms_like_it_with_itself": 1, "bond_lengths_ang": {"H": [1.02], "Si": [1.72], "species Si": [1.71]}, "hydrogen_bonds": ["accepted from N, 2.37 Å from the H", "donated to N, 1.95 Å from the H"], "height_over_the_clean_face's_outermost_heavy_atom_ang": 0.0, "binding_energy_eV": {"r²SCAN": 401.14, "HSE06": 401.14, "PBEsol": 401.22}, "shifts": [{"from": "the substrate's own line", "eV": {"r²SCAN": 0.72, "HSE06": 0.71, "PBEsol": 0.67}, "initial-state_part_in_r²SCAN_eV": 0.28, "final-state_part_in_r²SCAN_eV": 0.44}], "in_r²SCAN": {"bader_charge_without_and_with_the_hole_e": [-2.02, -1.59], "correction_for_the_hole's_images_already_included_eV": 2.16}}], "agreement_of_the_functionals": {"shifts_whose_sign_they_agree_on": 8, "shifts_whose_sign_they_disagree_on": 0, "their_mean_span": "0.04 eV, or 3% of the shifts' mean size"}, "clean_face's_top_atoms'_binding_energies_in_r²SCAN_eV": ["N bonded to 2 H and Si, 0.0 Å deep: 402.16", "Si bonded to 4 N, 1.4 Å deep: 104.83", "N bonded to H and 2 Si, 1.5 Å deep: 400.95", "N bonded to 3 Si, 1.2 Å deep: 400.59", "Si bonded to 4 N, 2.9 Å deep: 104.71", "N bonded to 3 Si, 2.9 Å deep: 400.64"], "structure": {"about": "In Å, with z along the outward normal. The atoms with lines are numbered, and the rest of the species and the slab's nearest atoms follow.", "cell_ang": [[13.158, 0.0, 0.0], [-6.579, 11.395, 0.0], [0.0, 0.0, 23.0]], "atoms": ["Si1 0.00 0.00 0.00", "N2 -1.09 -1.10 0.74", "C3 2.16 -1.51 0.79", "N4 1.50 -0.21 0.80", "N5 -0.09 -0.38 -1.66", "H -0.28 1.45 0.19", "C 2.37 0.87 1.22", "H 1.45 -2.28 0.50", "H 2.54 -1.75 1.79", "H 3.00 -1.54 0.09", "H 3.23 1.01 0.55", "H 1.81 1.81 1.26", "H 2.77 0.68 2.23", "H -1.20 -1.15 1.74", "H -1.93 -1.39 0.25", "H -0.23 -1.38 -1.85", "Si -0.55 0.52 -3.06", "H -1.46 3.07 -0.82", "H 3.99 0.36 -1.54", "H 1.77 2.92 -0.81", "H 2.10 0.12 -2.45", "H 5.16 -0.58 -0.80", "H -3.34 -0.31 -1.55", "N 4.65 -0.40 -1.66", "H 1.82 -4.69 -0.81", "N 0.11 2.10 -2.91", "N -2.24 0.74 -3.15", "N 0.12 -2.80 -3.15", "H 0.91 -2.90 -2.50", "H -2.61 -3.45 -1.57", "N -0.13 -0.33 -4.52", "H 4.01 -2.40 -2.46", "H -4.73 -0.87 -0.79", "H 3.24 -4.16 -1.52", "N 2.26 -4.37 -1.66", "N -1.93 3.38 -1.66", "H 3.22 3.41 -1.48", "H -1.42 -4.32 -0.79", "N -4.31 -0.57 -1.66"]}, "run_times": ["the ground state of a slab in VASP, in PBEsol and then r²SCAN and then HSE06, with its answer to a field (172 atoms): 1,221 s on 16 vCPUs (AMD EPYC).", "a core hole of a slab in VASP, in PBEsol and then r²SCAN and then HSE06, 5 runs (172 atoms): 635 to 757 s each on 16 vCPUs (AMD EPYC, Intel Xeon)."]}